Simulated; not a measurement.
{"formula": "NiRh18Zn10B8", "space_group": "P4/mbm", "property": "relaxed structure and formation energy", "method": {"name": "r²SCAN", "program": "dft", "known_error": "On magnetic metals in our tests, it missed measured formation enthalpies by 0.08 eV per atom and volumes by 2% on average. Its competing phases and elements may have used any of our builds. Put on one zero, their energies agreed within 0.13 meV per atom in nine of ten, but about one magnetic run in fifty ended in another state."}, "notes": ["A learned potential took the relaxation's first steps, and DFT finished it. No distortion of lower symmetry was looked for, except any that an order of spins or orbitals brings, so the crystal may be unstable against one.", "The hull is built from a list of measured and predicted phases of these elements, in the same method. Most of those were relaxed by a learned potential and then loosely by DFT, which in a few left the potential's cell as it was.", "In our tests the cohesive energies of 22 transition metals missed by 0.4 eV per atom on average, and a compound carries its elements' errors in proportion.", "The states at the Fermi level are averaged over about 0.1 eV.", "A label such as Rh1 counts that element's sites, in the structure's order.", "Our list of phases has no other structure of this formula, so none was compared.", "r²SCAN can give a metal moments that are too large, or that the real one lacks, and can choose the wrong order."], "caution": "Some of these results are doubtful; see the notes after them.", "values": {"formation_energy_eV_per_atom": -0.437, "energy_above_hull_meV_per_atom": 26, "cohesive_energy_eV_per_atom": 4.95, "band_gap_eV": 0.0, "states_at_fermi_level_per_eV_per_atom": 0.28, "unenhanced_sommerfeld_coefficient_mJ_per_K2_per_mol_of_atoms": 0.67, "density_g_per_cm3": 9.87, "volume_Å3_per_atom": 12.05, "magnetic_order": "ferromagnetic", "kind_of_order_is_decided_in_this_method": false, "net_moment_μB_per_formula_unit": 1.81, "dimensions_of_bonding": 3, "is_polar": false, "nearest_neighbours_Å": {"Rh–B": 2.1, "Zn–Zn": 2.52, "Ni–Rh": 2.55, "Rh–Zn": 2.57, "Zn–B": 2.58}, "neighbours": {"Ni": "8 Rh at 2.55 Å and 2 Ni at 2.85 Å", "Rh1 and Rh4": "4 B at 2.17 to 2.22 Å, 4 Zn at 2.65 to 2.87 Å and 6 Rh at 2.72 to 2.87 Å", "Rh2 and Rh5": "2 B at 2.10 to 2.11 Å (85 to 86° apart), 6 Zn at 2.57 to 2.86 Å and 5 Rh at 2.72 to 2.85 Å", "Rh3": "2 B at 2.12 Å (85° apart), 2 Ni at 2.55 Å, 4 Zn (2 at 2.70 and 2 at 2.84 Å) and 6 Rh at 2.78 to 2.99 Å", "Zn1": "8 Rh (4 at 2.65 and 4 at 2.69 Å), 2 B at 2.66 Å and 3 Zn (2 at 2.85 and 1 at 2.97 Å) [2 more B at 3.18 Å]", "Zn2": "8 Rh at 2.57 Å and 4 Zn (2 at 2.85, 1 at 2.95 and 1 at 2.97 Å) [distorted cuboctahedron]", "Zn3": "4 Zn (1 at 2.52, 2 at 2.85 and 1 at 2.95 Å), 2 B at 2.58 Å and 8 Rh (4 at 2.62 and 4 at 2.78 Å)", "Zn4": "3 B (1 at 2.63, 1 at 2.76 and 1 at 2.90 Å), 10 Rh at 2.70 to 2.87 Å and 2 Zn at 2.85 Å", "B1": "6 Rh (2 at 2.10, 2 at 2.17 and 2 at 2.20 Å) and 2 Zn at 2.58 and 2.90 Å", "B2": "6 Rh (2 at 2.11, 2 at 2.12 and 2 at 2.22 Å) and 3 Zn (1 at 2.63, 1 at 2.66 and 1 at 2.76 Å)"}, "shortest_distances_of_other_pairs_Å": {"Ni–Zn": 3.34}, "lowest_mixture_of_other_formulas": [{"formula": "Rh2ZnB", "space_group": "Cmcm", "share_of_atoms": 0.865, "formation_energy_eV_per_atom": -0.48, "structure_is_from": "OQMD"}, {"formula": "RhZn", "space_group": "Pm-3m", "share_of_atoms": 0.108, "formation_energy_eV_per_atom": -0.436, "structure_is_from": "the Materials Project"}, {"formula": "Ni", "share_of_atoms": 0.027}], "energy_above_that_mixture_meV_per_atom": 26}, "measured": ["Measured: volume 12.07 Å³/atom (diffraction)."], "structure": {"cell": {"a": 17.681, "c": 2.852}, "sites": [["Ni", "2a", 0, 0, 0], ["Rh", "4h", 0.0808, 0.5808, 0.5], ["Rh", "8j", 0.0476, 0.3256, 0.5], ["Rh", "8j", 0.0652, 0.8999, 0.5], ["Rh", "8j", 0.09, 0.7429, 0.5], ["Rh", "8j", 0.1587, 0.2112, 0.5], ["Zn", "4g", 0.2125, 0.7125, 0], ["Zn", "4g", 0.3314, 0.8314, 0], ["Zn", "4g", 0.4495, 0.9495, 0], ["Zn", "8i", 0.0316, 0.1863, 0], ["B", "8i", 0.0391, 0.6655, 0], ["B", "8i", 0.1234, 0.8334, 0]], "relaxed_in": "r²SCAN", "before_relaxation": {"source": "a calculated one from the Materials Project", "space_group": "P4/mbm", "cell": {"a": 17.911, "c": 2.879}, "sites": [["Ni", "2a", 0, 0, 0], ["Rh", "4h", 0.0818, 0.5818, 0.5], ["Rh", "8j", 0.0482, 0.326, 0.5], ["Rh", "8j", 0.0667, 0.9009, 0.5], ["Rh", "8j", 0.0876, 0.7439, 0.5], ["Rh", "8j", 0.1608, 0.2111, 0.5], ["Zn", "4g", 0.2091, 0.7091, 0], ["Zn", "4g", 0.331, 0.831, 0], ["Zn", "4g", 0.4497, 0.9497, 0], ["Zn", "8i", 0.0321, 0.1876, 0], ["B", "8i", 0.0384, 0.6655, 0], ["B", "8i", 0.1238, 0.8336, 0]]}}, "notes_on_the_results": {"notes": ["The formation energy is relative to ferromagnetic fcc Ni, fcc Rh, hcp Zn and α-rhombohedral B.", "The relaxed crystal is itself among the listed phases, one from the Materials Project, and the Materials Project or the COD lists a sample in its space group.", "The magnetic order is undecided, since the lowest states are too close to rank with confidence."]}, "run_times": {"relaxation_and_ground_state": ["The learned potential PET-OMat, first guess at the structure, which DFT may not use (74 atoms): 10 s on 4 vCPUs (AMD EPYC).", "r²SCAN single point, 12 runs: from 33 s (74 atoms, 10 k-points, spin-polarised) to 17 min (148 atoms, 48 k-points, spin-polarised) on 16 vCPUs, summing to 48 min.", "r²SCAN relaxation (74 atoms, 56 k-points, spin-polarised, 5 steps): 3.5 min on 16 vCPUs (Intel Xeon).", "r²SCAN single point, out of memory (148 atoms, 48 k-points, spin-polarised): 4 s on 32 vCPUs (Intel Xeon).", "r²SCAN single point with band energies (74 atoms, 96 k-points, bands at 60 k-points, spin-polarised): 7.0 min on 16 vCPUs (Intel Xeon).", "Together these used 16 vCPU-hours."]}}